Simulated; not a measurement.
{"subject": "a clean grain boundary", "material": "Ta (bcc)", "boundary": "Σ17 (530)[001] symmetric tilt boundary", "method": "Plane-wave PAW DFT in our DFT code, at 0 K, without vibrations or spin–orbit coupling. The cell is a periodic bicrystal of 46 atoms, with two equivalent boundaries about 13 Å apart. r²SCAN relaxed its atoms (to 0.01 eV/Å, from a shaken start in place of the program's test for saddles) and its third vector, with the other two held at r²SCAN's bulk lattice. The boundary's energy is the bicrystal's excess over the perfect crystal, on the same k-points in the plane. The work of separation is the energy to part one boundary into two faces in the same repeat, so it has no plastic work and no larger reconstruction. The faces are as the cut leaves them, and may keep part of the boundary. r²SCAN relaxed the faces on a coarser mesh, and their energy is on the bicrystal's. The values in PBEsol and RPBE are single points on r²SCAN's structures, scaled evenly to each method's own bulk volume. The bicrystal's mesh has 112 k-points, a Gaussian smearing of 0.15 eV is extrapolated to none, and the smooth cutoff's middle is 450 eV in r²SCAN, 450 eV in PBEsol and 450 eV in RPBE. The search for lower electronic states was on for these energies.", "search": "Potentials only proposed the structures. 1,182 trials, many with annealing, varied the grains' slide and the boundary's number of atoms, in repeats of up to 2 coincidence cells. Most ran on the learned potential NEP89, and the learned potential PET-MAD ranked the best. The first two searches, which were independent, ended on the same energy. r²SCAN relaxed 3 candidates, and this is the lowest that ended soundly, or the simplest within 0.003 J/m² plus 0.7% of it. The cut is the weakest that the potential found among 23 flat and wavy ones.", "lab_check": "This sort missed its lab check, of clean boundaries in metals. The median of three of our higher-energy boundaries stood for a polycrystal. The energies were measured hot, and ours are at 0 K. Works of separation are unchecked.", "our_tests": "These are of samples from all our crystals. Of 62 boundaries searched again, about three times as long and from other seeds, 4 fell by 3 to 5% in energy and no other by over 1%. In 30, grains 1.7 times as thick changed the energy by 1.3% on average (at most 6.5%), and the excess volume by 0.03 Å (10% of its mean). Relaxing 13 again, with no symmetry and the program's own tolerances and test for saddles, left 12 within 0.5%, while one grain of the other transformed. On six, VASP's r²SCAN was within 3% of our DFT code's in the work of separation, and in the energy within 4%, or 0.003 J/m² for a twin of 0.02.", "geometry": {"relation": "The upper grain is the lower one turned by 180° about the boundary's normal.", "disorientation_deg": 28.1, "lower_grain's_directions": {"x": "[001]", "y": "[3-50]"}, "r²SCAN_lattice_constants_A": [3.305, 3.305, 3.305], "in_series": ["symmetric tilt about [001], at 61.9° (the tilt angle, which is 0° on (100))"]}, "boundary_energy_J_m2": {"r²SCAN": 1.417, "PBEsol": 1.432, "RPBE": 1.324}, "work_of_separation_J_m2": {"r²SCAN": 4.02, "PBEsol": 4.13, "RPBE": 3.42}, "agreement": "The methods agree on the sign of the boundary's energy, and span 8% of r²SCAN's value. The methods agree on the sign of the work of separation, and span 18% of r²SCAN's value.", "r²SCAN_plain_faces": {"about": "r²SCAN relaxed the perfect crystal's slab, 14 Å thick or more and in its smallest repeat, at the flat cut on this plane that the potential found weakest. Where the grains' planes differ, it's the mean of their two slabs. The work to those faces is the work of that cleaving less the boundary's energy.", "work_of_cleaving_the_perfect_crystal_J_m2": 5.43, "work_of_separation_to_those_faces_J_m2": 4.02}, "r²SCAN_form": {"about": "A bond joins atoms within 3.99 Å. An atom is disturbed if its nearest shells, of twelve or more atoms, lie, as a root mean square, over a tenth of the shortest bond from their places in either grain. A hole's radius is the distance from its middle to the nearest nucleus. Counts are for one boundary.", "excess_volume_A3_per_A2": 0.2, "repeat_in_coincidence_cells": 1, "repeat's_area_A2": 31.8, "the_boundary's_plane_is": "a glide plane", "disturbed_atoms_per_nm2": 31.4, "net_bonds_missing_per_nm2": 6.3, "bonds_cut_in_separation_per_nm2": 50.2, "shortest_distances_A": {"bicrystal": {"Ta–Ta": 2.61}, "bulk": {"Ta–Ta": 2.86}}, "roomiest_hole's_radius_A": {"bicrystal": 2.1, "bulk": 1.85}}, "r²SCAN_sites": {"about": "The 9 most disturbed of the boundary's unlike sites, and then the bulk's.", "columns": ["element", "height_over_the_boundary_A", "in_each_repeat", "bonds", "shortest_bond_A", "mean_bond_A", "voronoi_volume_A3", "bader_charge_e"], "rows": [["Ta", 0.58, 2, 13, 2.61, 3.05, 18.2, -0.12], ["Ta", 0.68, 2, 15, 2.81, 3.19, 19.7, 0.06], ["Ta", 1.67, 2, 13, 2.61, 3.02, 17.9, -0.1], ["Ta", 1.91, 2, 14, 2.81, 3.11, 19.3, 0.08], ["Ta", 2.78, 2, 13, 2.63, 3.01, 17.8, -0.08], ["Ta", 3.12, 2, 14, 2.83, 3.07, 18.6, 0.07], ["Ta", 3.84, 2, 14, 2.69, 3.06, 17.8, -0.04], ["Ta", 4.29, 2, 14, 2.85, 3.06, 18.4, 0.08], ["Ta", 4.97, 2, 14, 2.76, 3.05, 17.8, -0.02], ["Ta", "bulk", null, 14, 2.86, 3.05, 18.0, 0.0]]}, "r²SCAN_other_forms": [{"repeat_in_coincidence_cells": 1, "boundary_energy_J_m2": 1.418, "excess_volume_A3_per_A2": 0.2}, {"repeat_in_coincidence_cells": 1, "boundary_energy_J_m2": 1.432, "excess_volume_A3_per_A2": 0.22}], "r²SCAN_structure": {"about": "The relaxed bicrystal, in Cartesian Å. One boundary lies at z = 13.24, and the other at about 0.", "cell": [[3.305, 0.0, 0.0], [1.652, 9.635, 0.0], [0.0, 0.0, 26.477]], "atoms": ["Ta 1.74 1.35 0.58", "Ta 3.42 3.71 0.68", "Ta 2.22 6.05 1.67", "Ta 3.89 8.35 1.91", "Ta 0.35 0.98 2.78", "Ta 1.99 3.27 3.12", "Ta 3.74 5.53 3.84", "Ta 2.11 7.82 4.29", "Ta 2.07 0.43 4.97", "Ta 3.70 2.71 5.47", "Ta 2.06 4.97 6.05", "Ta 3.72 7.23 6.62", "Ta 2.07 9.49 7.19", "Ta 2.08 2.11 7.77", "Ta 3.72 4.39 8.27", "Ta 2.02 6.64 8.94", "Ta 3.70 8.92 9.40", "Ta 0.49 1.54 10.11", "Ta 2.13 3.83 10.46", "Ta 3.55 6.10 11.33", "Ta 1.91 8.41 11.57", "Ta 2.36 1.11 12.55", "Ta 0.74 3.47 12.66", "Ta 3.22 8.28 13.82", "Ta 1.54 5.93 13.92", "Ta 2.73 3.59 14.91", "Ta 1.07 1.28 15.14", "Ta 4.61 8.65 16.02", "Ta 2.96 6.36 16.36", "Ta 1.22 4.11 17.08", "Ta 2.85 1.82 17.53", "Ta 2.89 9.21 18.20", "Ta 1.26 6.93 18.71", "Ta 2.90 4.67 19.29", "Ta 1.24 2.41 19.86", "Ta 2.88 0.15 20.42", "Ta 2.87 7.52 21.01", "Ta 1.24 5.24 21.51", "Ta 2.93 3.00 22.18", "Ta 1.26 0.71 22.64", "Ta 4.47 8.09 23.35", "Ta 2.83 5.80 23.70", "Ta 1.41 3.53 24.57", "Ta 3.05 1.23 24.81", "Ta 2.59 8.52 25.79", "Ta 4.22 6.17 25.90"]}, "run_times": ["search for the boundary's low forms, on the learned potential NEP89 (in LAMMPS) and the learned potential PET-MAD, 2 runs: 303 to 320 s each on 16 vCPUs (AMD EPYC).", "r²SCAN relaxation of the bulk, in our DFT code (1 atoms): 16 s on 16 vCPUs (AMD EPYC).", "r²SCAN relaxation of one form of the boundary, with single points of it and of the perfect crystal, in our DFT code, 3 runs (46 to 48 atoms): 420 to 609 s each on 16 vCPUs (Intel Xeon 6975P-C).", "r²SCAN single points of the bicrystal and the perfect crystal, in our DFT code, 3 runs (46 to 48 atoms): 1,088 to 1,317 s each on 16 vCPUs (AMD EPYC 9755, Intel Xeon).", "search for the weakest cut, on the learned potential PET-MAD (46 atoms): 36 s on 16 vCPUs (AMD EPYC).", "r²SCAN relaxation and single point of the cleaved cell, in our DFT code, 2 runs (25 to 46 atoms): 419 to 2,097 s each on 16 vCPUs (Intel Xeon, Intel Xeon 6975P-C).", "PBEsol relaxation of the bulk, in our DFT code (1 atoms): 15 s on 16 vCPUs (AMD EPYC).", "PBEsol single points of the bicrystal and the perfect crystal, in our DFT code (46 atoms): 313 s on 16 vCPUs (AMD EPYC).", "PBEsol single point of the cleaved cell, in our DFT code (46 atoms): 479 s on 16 vCPUs (AMD EPYC).", "RPBE relaxation of the bulk, in our DFT code (1 atoms): 19 s on 16 vCPUs (AMD EPYC).", "RPBE single points of the bicrystal and the perfect crystal, in our DFT code (46 atoms): 296 s on 16 vCPUs (AMD EPYC).", "RPBE single point of the cleaved cell, in our DFT code (46 atoms): 863 s on 16 vCPUs (Intel Xeon).", "search for the perfect crystal's weakest flat cut, on the learned potential PET-MAD (25 atoms): 20 s on 8 vCPUs (AMD EPYC)."]}